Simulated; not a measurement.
{"formula": "HoCuSi", "space_group": "P6_3/mmc", "property": "electric field gradients and quadrupole couplings", "method": {"name": "r²SCAN", "program": "our DFT code", "known_error": "In our tests on 74 crystals, 83 quadrupole couplings of various elements lay typically 10% from the measured ones, and within 25% four times in five, though small ones can be far off."}, "notes": ["The gradients are for atoms at rest. Vzz is the tensor's principal value of largest size. A coupling is the size of eQVzz/h, for the isotope's tabulated quadrupole moment Q (Stone, IAEA, INDC(NDS)-0833, 2021).", "In our tests on five metals of lanthanides with 4f in the core, each relaxed in both codes, our DFT code's and VASP's gradients at atoms other than the lanthanide and Pt differed by up to a quarter, and small ones and their asymmetries by more.", "Any hyperfine field from the 4f moments of Ho is left out.", "The remaining notes are on the crystal's structure and ground state.", "Ho is calculated as trivalent, with its 4f electrons held in the core, so their moment and levels are left out. Its PAW file is pslibrary's, regenerated with an added f projector that was set by agreement with VASP."], "caution": "Some of these results are doubtful; see the notes after them.", "values": {"sites": {"Ho": {"Vzz_1e21_V_per_m2": null}, "Cu": {"Vzz_1e21_V_per_m2": 7.32, "asymmetry": 0.0, "Vzz_axis": "along c", "isotope": "63Cu", "quadrupole_coupling_size_MHz": 38.9, "highest_NQR_line_MHz": 19.5}, "Si": {"Vzz_1e21_V_per_m2": 0.4, "asymmetry": 0.0}}}, "structure": {"cell": {"a": 4.096, "c": 7.502}, "sites": [["Ho", "2a", 0, 0, 0], ["Cu", "2c", "1/3", "2/3", 0.25], ["Si", "2d", "1/3", "2/3", 0.75]], "relaxed_in": "r²SCAN", "starting_structure": "a measured one from the Crystallography Open Database"}, "ground_state": {"method": "r²SCAN", "program": "our DFT code", "energy_above_hull_meV_per_atom": 0, "magnetic_order_without_4f_moments": "none"}, "notes_on_the_results": {"notes": ["In 10²¹ V/m², Vzz comes out as −3.36 (asymmetry 0.00) at Ho. That isn't given as a value, since the 4f electrons are frozen as a round shell, which leaves out their own gradient.", "By Löwdin's projections, Cu's d orbitals hold 9.68 electrons, and dxy + dx²−y² − (dxz + dyz)/2 − dz² is −0.06, with z along the axis of Vzz. These counts move charge from anions to cations, so they compare only between sites with like neighbours, and to about 0.03 electron. A positive imbalance makes Vzz more positive, but uneven p orbitals, which aren't counted, often outweigh it.", "At Si, a coarser mesh of k-points may change the gradient by up to a quarter, or by 0.04 × 10²¹ V/m² where it is small.", "The remaining notes are on the crystal's structure and ground state.", "Learned potentials relaxed some other structures of this formula and put them higher, and DFT didn't calculate them, so one may still be lower."]}, "run_times": {"this_property": ["Our DFT code, r²SCAN single point with electric field gradients, 2 runs (6 atoms): 17 s (2,304 k-points) and 29 s (4,400 k-points) on 4 vCPUs (AMD EPYC).", "Our DFT code, r²SCAN single point (6 atoms, 1,008 k-points): 16 s on 4 vCPUs (AMD EPYC).", "Together these used 4.1 vCPU-minutes."]}}